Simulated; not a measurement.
{"step": "MoBr4* + Si(CH3)3* → MoBr3* + SiBr(CH3)3*", "face": "Mo(110)", "about": "Part of a network of reactions for the thermal atomic layer deposition of Mo on itself. The slab was cut from the crystal at rev-vdW-DF2's lattice (a = 3.149 Å), and is 6.7 Å thick, with its lowest 50% of atoms held. In rev-vdW-DF2's tests of this slab with Cl, CO and an adatom, a finer k-mesh than the energies' moved an energy of adsorption by up to 0.03 eV (1.5%), a wider cell (where the site was the same) by 0.02 eV (0.8%), and more held layers by 0.02 eV (0.9%), where the percentages are of those energies' mean size. ", "method": "Plane-wave PAW DFT in our DFT code. rev-vdW-DF2 made the structures and vibrations, from starts that learned potentials proposed, and r²SCAN+rVV10, optB88-vdW and RPBE are single points on those structures. optB88-vdW is close kin to rev-vdW-DF2, so their agreement shows little, and RPBE has no dispersion, so it binds large fragments too weakly. A star marks what is adsorbed. Each fragment is alone in its cell on a clean face, where a film that grows is crowded and rough. Energies are electronic, with no zero-point energy unless they say so. The slab is Mo64, with its lowest 32 atoms held, in a cell of 1.12 nm² by 22.5 Å, with a dipole correction. Its k-mesh is 2×2 shifted for structures and 3×3 for energies, which are extrapolated from a Gaussian smearing of 0.2 eV. Each energy had a search for lower electronic states. rev-vdW-DF2's also tested for a magnet, and the other methods have spin only where it found one. Reactants and products are each at their lowest found, and apart, from runs that aren't among those timed here. For a metal complex that any cycle doses, a whole silane, H2, O2, O3 and N2O, that is only among the forms in which it lands from the gas.", "search": "The learned potential PET-MAD began 36 scans and 80 guesses with the bonds half made, and refined the lowest.", "known_errors": ["Against 9 binding energies of H, O and small molecules on Ru, Rh and Ir, derived from measurements, the mean absolute error was 0.33 eV (29% of the mean size) in rev-vdW-DF2, 0.49 (43%) in r²SCAN+rVV10, 0.33 (29%) in optB88-vdW and 0.29 (25%) in RPBE. In rev-vdW-DF2, all of them were too strong. RPBE's error is mostly that of NH₃ and two alkanes, which it binds too weakly or not at all. In rev-vdW-DF2, 7 differences between them of over 0.2 eV (0.61 on average) were 25% off, and 100% had the right sign. So rev-vdW-DF2 missed our pass mark (0.2 eV and 25%, with differences under 50% off and 85% right in sign). Trends between faces are barely tested. No measured case had a halogen, a precursor or a large ligand, or was on Mo or a compound.", "In all 26 whole reactions that were checked against tabulated enthalpies (of metal halides, carbonyls and RuO₄), all four methods put the way from the gaseous precursor to the film too far uphill, by a mean 1.6 to 1.9 eV a molecule (47% to 57% of the mean size). Their spread doesn't show this error, and how it's shared among the steps is unknown.", "A random 162 steps were searched again on PET-MAD alone, about three times as hard and from another seed. In rev-vdW-DF2 its top was over 0.1 eV lower (about 14% of a typical barrier) in 24, and that much higher in 11. Only 10 of the lower ones were converged saddles that lead to the products, and those were at most 0.5 eV lower.", "As a test of the program alone, VASP made r²SCAN+rVV10 single points on the same structures for 1099 steps of smaller fragments without spin. Its barriers differed from our DFT code's by a mean 0.004 eV (0.6% of their mean size), and by at most 0.03."], "outcome": "Its barrier is unknown, which doesn't show that the step is slow. The search with the potential found no path from these reactants to these products.", "notes": ["MoBr3* has no energy, as it relaxed to MoBr* + 2 Br*.", "SiBr(CH3)3* is taken as it lands from the gas, with no full bond from its Si to the slab. A form with one may be much lower, and may be the one in which it lands on another face."], "run_times": ["a search for a fragment's poses with the learned potential PET-MAD (69 atoms): 486 s on 16 vCPUs (AMD EPYC).", "a search for a step's saddles with the learned potential PET-MAD (82 atoms): 2,355 s on 16 vCPUs (Intel Xeon)."]}